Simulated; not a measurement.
{"formula": "Li8Sb2Po", "space_group": "Immm", "property": "Mössbauer parameters", "of": {"nucleus": "121Sb"}, "method": {"name": "r²SCAN", "program": "dft", "known_error": "In our tests its isomer shifts missed 16 measured ones by 0.5 mm/s on average, and its quadrupole couplings missed 83 measured ones of various elements, three of them Sb's, by 10% in the median."}, "notes": ["The parameters are for atoms at rest. Velocities are for the γ ray of 37.13 keV. The coupling is eQVzz, for the ground level's tabulated quadrupole moment Q of −543 mb (Stone, IAEA, INDC(NDS)-0833, 2021).", "The isomer shift is against InSb, from the density at the nucleus by a straight line that is fitted to the measured shifts of 16 sites. In our tests that line put InSb itself at +0.47 mm/s, and not at zero. How well it ranks similar crystals hasn't been tested.", "Spin–orbit coupling is left out, which can move the gradients at and beside Sb and Po. In our tests it moved some heavy elements' by next to nothing, and Bi's in Bi₂Se₃ by over half.", "Where the asymmetry is near 1, the signs and Vzz's axis say little.", "The remaining notes are on the crystal's structure and ground state.", "Nearly all the compounds of Po from which the hull is built are copies of like elements' compounds, so a missing competing phase is likelier than usual.", "Without spin–orbit coupling, the gap in r²SCAN of a compound of Pb, Bi or Po can be far wider than the real one, as it is in PbTe and Bi₂Te₃.", "With spin–orbit coupling a gap in r²SCAN is usually too narrow, so it needn't be nearer the real one than the gap without."], "structure": {"cell": {"a": 4.657, "b": 6.612, "c": 14.085}, "sites": [["Li", "4g", 0, 0.2867, 0], ["Li", "4i", 0, 0, 0.1801], ["Li", "8l", 0, 0.2318, 0.3393], ["Sb", "4j", 0.5, 0, 0.3232], ["Po", "2b", 0, 0.5, 0.5]], "relaxed_in": "r²SCAN", "starting_structure": "a guess, made by putting other elements into another crystal's structure, with its cell estimated from like compounds, by learned potentials and a fit to DFT's volumes"}, "values": {"sites": {"Sb": {"isomer_shift_mm_per_s": 1.97, "quadrupole_coupling_mm_per_s": 1.89, "Vzz_1e21_V_per_m2": -4.31, "asymmetry": 0.83, "Vzz_axis": "along a"}}}, "ground_state": {"method": "r²SCAN", "program": "dft", "energy_above_hull_meV_per_atom": 19, "magnetic_order": "none"}, "notes_on_the_results": {"notes": ["By Löwdin's projections, Sb's valence shell holds 1.64 s and 4.92 p electrons, of which the p orbital along the axis of Vzz holds 1.66 electrons, and the two across it 1.63 each on average. These counts move charge from anions to cations, so they compare only between sites with like neighbours, and to about 0.03 electron. In our tests an imbalance of under 0.2 electron followed the gradient poorly. In a few test crystals an s electron was worth about −19 mm/s of shift, and a p electron +1."]}, "run_times": {"this_property": ["r²SCAN single point with electric field gradients (11 atoms, 200 k-points): 14 s on 4 vCPUs (Intel Xeon).", "r²SCAN single point (11 atoms, 200 k-points): 35 s on 4 vCPUs (Intel Xeon).", "Together these used 3.3 vCPU-minutes."]}}